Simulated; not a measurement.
{"property": "formation energy and charge levels of a defect in a 2D semiconductor or insulator", "host": "monolayer WSSe (Janus 2H)", "formula": "WSSe", "defect": "W on a site of Se", "symbol": "W_Se", "series": ["Atoms on a site of Se, in monolayer WSSe, with what is put in changing", "Monolayers with W on the site of an anion, with the host changing"], "method": "Plane-wave PAW DFT in our DFT code, on a free-standing monolayer that repeats only in its plane, with no symmetry and no vibrations. r²SCAN+rVV10 made 97 rough relaxations in a cell of 48 sites at one k-point, from different sites, remade bonds, random moves and net spins, and from the lowest neutral shapes among 120 relaxations in the learned potential PET-MAD and in another. r²SCAN+rVV10 relaxed the lowest few at each charge in the main cell of 108 sites at Γ, and HSE06, which has no dispersion here, relaxed the lowest few of those, and each charge's shape at the next. r²SCAN+rVV10 also tried HSE06's lowest. rev-vdW-DF2 relaxed only r²SCAN+rVV10's lowest, or failing that HSE06's. Each of these three functionals has its own lattice, which is held. Forces were brought under 0.025 eV/Å. The charges from −2 to +2 were tried. The screened hybrid is a single point on HSE06's structure. It is r²SCAN with a share of exact exchange that follows the sheet's calculated screening, from 7% at short range to 100% at long range. Spin–orbit coupling is only in the values that name it, which are single points with any moment along the normal. Each listed charge's lowest state in the main cell was tested by our DFT code's search for lower electronic states. A charged cell is corrected to a lone defect by our own form of the dielectric-slab correction (after Komsa and others, Phys. Rev. X 4, 031044), with r²SCAN+rVV10's static polarisabilities and the far atoms' potentials.", "lab_check_and_known_error": "This kind missed its lab check for levels, sites and ionisation energies, and passed it for the type of doping. The levels were measured by tunnelling in Mo and W dichalcogenides on substrates, while these sheets are free, and are themselves uncertain by 0.1 to 0.35 eV. With spin–orbit shifts added, HSE06's one-electron levels missed 21 measured depths by 0.30 eV on average (14% of the gap, against a mark of 10%), mostly by being shallower, and ordered 87% of clearly different pairs rightly. Its charge transition levels missed 12 by 0.29 eV (15%), the screened hybrid's by 0.27 (14%), and both ordered only 55% rightly. HSE06 had the measured type of doping in 24 of 26 cases, and the site, shape or spin in 10 of 14, some of them measured on thicker crystals, and two hosts' ionisation energies missed by 3% on average. Before doubtful measurements were set aside those were 25 of 29, 10 of 15 and, for three hosts, 6%. No formation energy was checked against a measurement. In r²SCAN+rVV10, and mostly in Mo and W dichalcogenides, a cell about twice as large moved formation energies and levels by 0.02 eV on average (under 1% of the mean energy or gap), though a shallow carrier's can move by 0.2. In that functional VASP repeated 49 formation energies to 0.02 eV on average (0.7% of their mean size), and 99 levels to under 0.01 eV (0.3% of the gap). In 59 cases from across this kind, a search with three times the starts found an HSE06 state that was over 0.1 eV lower (4% of a typical gap) at 10 of 195 charges, by up to 0.85 eV, though at none in a Mo or W dichalcogenide.", "definitions": "A defect counts as named while its guests stay near their sites and no other atom leaves its own by most of a bond. Other defects of the same atoms, such as swaps, weren't searched in full. Charge transition levels are thermodynamic, between the lowest shapes and spins found at each charge, and include the weakly screened energy of charging a sheet in vacuum. Of the band gaps, only the screened hybrid's and G₀W₀'s have that energy too, so a level just beyond another method's edge (a negative depth) can be inside a free sheet's gap. The screened hybrid's depths can be a few tenths of an eV too large, as its gap is mostly wider than G₀W₀'s and lacks spin–orbit coupling. A substrate or a dielectric would narrow the gap, and make donors and acceptors shallower. A carrier spreads over the cell if its mean weight on the outer half of the atoms is over 60% of that on all. A charge that is only such a carrier isn't counted, and a method that doesn't hold a charge has no value for its levels. A defect that is positive at mid-gap acts as a donor, and one that is negative as an acceptor, while a neutral one may still be a deep trap. There two charges are given where a level lies within 0.1 eV, and a neutral defect's spread carrier counts as given up. The screening length is 2π times the in-plane polarisability. One-electron levels are Kohn–Sham eigenvalues above that method's valence band, aligned by the far atoms with no charge correction. They're among the ten bands on either side of the last filled one, less those that spread over the cell. Without spin or spin–orbit coupling each holds two electrons. HSE06's solid reservoirs have r²SCAN+rVV10's cells, which are scaled to its own minimum unless they hold layers, chains or molecules. In a limit that is rich in one of the host's elements, the monolayer sets the other's, and no further compound is considered. A method in which the monolayer is unstable against its elements has no such limits. Heights count from the bent sheet, and nearest atoms are in Å from the defect's middle, with z along the normal. Moments are Hirshfeld's. A small v is a vacancy.", "notes": ["At the charge -2, HSE06 didn't hold a further electron at the defect."], "host_values": {"vacuum": "Energies count from the mean of the two faces' vacuum levels. In HSE06 that of the S face, at positive z, lies 0.74 eV above the Se face's.", "lattice_constants_Å": {"HSE06": [3.222], "r²SCAN+rVV10": [3.234], "rev-vdW-DF2": [3.238]}, "bonds_in_HSE06_Å": {"W–S": [2.41], "W–Se": [2.52]}, "band_gap_eV": {"HSE06": 2.24, "screened hybrid": 2.76, "r²SCAN+rVV10": 1.85, "rev-vdW-DF2": 1.74, "r²SCAN+rVV10 with spin–orbit coupling": 1.58, "G₀W₀ from r²SCAN, on HSE06's structure": 2.54}, "valence_band_from_the_vacuum_eV": {"HSE06": -5.82, "screened hybrid": -6.12, "r²SCAN+rVV10": -5.67, "rev-vdW-DF2": -5.64, "r²SCAN+rVV10 with spin–orbit coupling": -5.43}, "static_screening_length_in_r²SCAN+rVV10_Å": 41.2, "formation_energy_eV_per_formula_unit": {"HSE06": -2.31, "r²SCAN+rVV10": -2.05, "rev-vdW-DF2": -1.95}}, "formation_energy_when_neutral_eV": {"from bcc W and solid Se (P3_121)": {"HSE06": 6.3, "r²SCAN+rVV10": 6.34, "rev-vdW-DF2": 6.08}}, "charge_with_the_Fermi_level_at_mid_gap": {"HSE06": "0", "screened hybrid": "0", "r²SCAN+rVV10": "0", "rev-vdW-DF2": "0"}, "charges_stable_within_the_gap": {"HSE06": [1, 0, -1], "screened hybrid": [1, 0, -1]}, "charge_transition_levels": [{"transition": "(+2/+1)", "from_the_vacuum_eV": {"HSE06": -6.32, "screened hybrid": -6.32, "r²SCAN+rVV10": -6.26, "rev-vdW-DF2": -6.14, "r²SCAN+rVV10 with spin–orbit coupling": -6.23}, "above_the_valence_band_eV": {"HSE06": -0.5, "screened hybrid": -0.21, "r²SCAN+rVV10": -0.59, "rev-vdW-DF2": -0.5, "r²SCAN+rVV10 with spin–orbit coupling": -0.8}, "below_the_conduction_band_eV": {"HSE06": 2.74, "screened hybrid": 2.97, "r²SCAN+rVV10": 2.44, "rev-vdW-DF2": 2.24, "r²SCAN+rVV10 with spin–orbit coupling": 2.38}}, {"transition": "(+1/0)", "from_the_vacuum_eV": {"HSE06": -5.02, "screened hybrid": -5.0, "r²SCAN+rVV10": -5.0, "rev-vdW-DF2": -5.05, "r²SCAN+rVV10 with spin–orbit coupling": -4.96}, "above_the_valence_band_eV": {"HSE06": 0.79, "screened hybrid": 1.11, "r²SCAN+rVV10": 0.66, "rev-vdW-DF2": 0.59, "r²SCAN+rVV10 with spin–orbit coupling": 0.47}, "below_the_conduction_band_eV": {"HSE06": 1.45, "screened hybrid": 1.65, "r²SCAN+rVV10": 1.19, "rev-vdW-DF2": 1.15, "r²SCAN+rVV10 with spin–orbit coupling": 1.11}}, {"transition": "(0/-1)", "from_the_vacuum_eV": {"HSE06": -3.92, "screened hybrid": -3.96, "r²SCAN+rVV10": -3.98, "rev-vdW-DF2": -3.99, "r²SCAN+rVV10 with spin–orbit coupling": -3.96}, "above_the_valence_band_eV": {"HSE06": 1.9, "screened hybrid": 2.16, "r²SCAN+rVV10": 1.69, "rev-vdW-DF2": 1.65, "r²SCAN+rVV10 with spin–orbit coupling": 1.47}, "below_the_conduction_band_eV": {"HSE06": 0.34, "screened hybrid": 0.61, "r²SCAN+rVV10": 0.16, "rev-vdW-DF2": 0.09, "r²SCAN+rVV10 with spin–orbit coupling": 0.11}}], "agreement_of_the_methods": "HSE06, r²SCAN+rVV10 and rev-vdW-DF2 agree on the sign of the formation energy from the elements, and span 0.26 eV, or 4% of the largest. HSE06, screened hybrid, r²SCAN+rVV10 and rev-vdW-DF2 agree on its charge at mid-gap. From the vacuum, the 4 functionals' (+2/+1) levels span 0.18 eV, or 8% of HSE06's gap. From the vacuum, the 4 functionals' (+1/0) levels span 0.05 eV, or 2% of HSE06's gap. From the vacuum, the 4 functionals' (0/-1) levels span 0.07 eV, or 3% of HSE06's gap.", "states": [{"charge": 2, "method": "HSE06", "net_spin_μB": 0, "structure": "One W lies 0.53 Å sideways from a site of Se, with 4 W at 2.48 (×2), 2.74 and 3.59 Å and 4 Se at 2.68 (×2) and 3.19 (×2) Å.", "Bader_charges_e": ["W +0.47"], "one_electron_levels_in_the_gap_eV": {"HSE06": ["1.10: empty, 79% on W, 12% on Se, 9% on S", "1.15: empty, 73% on W, 14% on Se, 13% on S", "1.41: empty, 74% on W, 16% on Se, 10% on S", "1.90: empty, 69% on W, 19% on Se, 12% on S", "1.97: empty, 67% on W, 22% on Se, 11% on S", "2.05: empty, 61% on W, 28% on Se, 11% on S"], "r²SCAN+rVV10 with spin–orbit coupling": ["0.44 (×2): empty", "0.65 (×2): empty", "0.79 (×2): empty", "1.26 (×2): empty", "1.36 (×2): empty", "1.47 (×2): empty"]}, "charge_correction_eV": 3.1, "nearest_atoms": ["W 0.00 0.00 -1.46", "W 0.00 -2.21 0.16", "W 1.63 0.40 0.37", "W -1.63 0.40 0.37", "Se 1.55 2.18 -1.56", "Se -1.56 2.18 -1.56", "Se 1.59 -3.22 -1.55", "Se -1.59 -3.22 -1.55", "Se 3.14 -0.54 -1.48", "Se -3.15 -0.54 -1.48", "S 0.00 -0.52 1.91", "W 0.00 3.20 0.16"], "next_states_found": [{"higher_by_eV": {"HSE06": 0.05}, "net_spin_μB": 0, "structure": "One W lies 0.08 Å sideways from a site of Se, with 3 W at 2.49 (×2) and 2.52 Å and 6 Se at 3.06 (×2), 3.14 (×2) and 3.20 (×2) Å."}, {"higher_by_eV": {"HSE06": 0.36}, "net_spin_μB": 2, "structure": "One W lies 0.10 Å outwards and 0.55 Å sideways from a site of Se, with 4 W at 2.53 (×2), 2.89 and 3.66 Å and 4 Se at 2.66 (×2) and 3.17 (×2) Å."}]}, {"charge": 1, "method": "HSE06", "net_spin_μB": 1, "structure": "One W lies 0.08 Å outwards and 0.49 Å sideways from a site of Se, with 4 W at 2.53 (×2), 2.83 and 3.70 Å and 4 Se at 2.71 (×2) and 3.15 (×2) Å.", "largest_moments_μB": ["W 0.90", "W 0.08"], "Bader_charges_e": ["W +0.47"], "one_electron_levels_in_the_gap_eV": {"HSE06": ["0.10: up, filled, 79% on W, 12% on S, 9% on Se", "1.54: up, empty, 73% on W, 15% on Se, 12% on S", "1.74: up, empty, 73% on W, 17% on Se, 9% on S", "2.01: up, empty, 69% on W, 20% on Se, 10% on S", "2.16 (×2): up, empty, 72% on W, 18% on Se, 10% on S", "2.21: up, empty, 74% on W, 15% on Se, 11% on S", "1.75: down, empty, 71% on W, 15% on Se, 13% on S", "1.96: down, empty, 67% on W, 21% on Se, 13% on S", "2.07: down, empty, 77% on W, 14% on Se, 9% on S", "2.18: down, empty, 71% on W, 20% on Se, 9% on S"], "r²SCAN+rVV10 with spin–orbit coupling": ["0.12: filled", "0.92: empty", "1.03: empty", "1.08: empty", "1.26: empty", "1.36: empty", "1.40: empty", "1.49 (×2): empty", "1.54: empty"]}, "charge_correction_eV": 0.8, "nearest_atoms": ["W 0.00 0.00 -1.59", "W 0.00 -2.21 0.17", "W 1.58 0.45 0.33", "W -1.59 0.45 0.33", "Se 1.52 2.23 -1.55", "Se -1.53 2.23 -1.55", "Se 3.10 -0.51 -1.50", "Se -3.11 -0.51 -1.50", "Se -1.57 -3.19 -1.55", "Se 1.56 -3.20 -1.55", "S -0.01 -0.48 1.87", "W -0.01 3.25 0.19"]}, {"charge": 0, "method": "HSE06", "net_spin_μB": 2, "structure": "One W lies 0.14 Å outwards and 0.19 Å sideways from a site of Se, with 3 W at 2.57, 2.60 and 2.73 Å and 6 Se at 2.97, 3.01, 3.05, 3.13, 3.30 and 3.33 Å.", "largest_moments_μB": ["W 1.71", "W -0.11", "W -0.11", "W 0.10", "W 0.09", "W -0.08", "W 0.06"], "Bader_charges_e": ["W +0.39"], "one_electron_levels_in_the_gap_eV": {"HSE06": ["0.57: up, filled, 79% on W, 12% on Se, 10% on S", "0.64: up, filled, 78% on W, 13% on Se, 10% on S", "1.92: up, empty, 74% on W, 17% on Se, 9% on S"], "r²SCAN+rVV10 with spin–orbit coupling": ["0.46: filled", "0.70: filled", "1.22: empty", "1.53 (×2): empty"]}, "nearest_atoms": ["W 0.00 0.00 -1.66", "W -1.74 0.97 0.20", "W 1.40 0.95 0.27", "W -0.15 -1.75 0.25", "Se 2.96 0.03 -1.51", "Se 1.42 -2.65 -1.52", "Se 1.33 2.74 -1.54", "Se -1.74 -2.60 -1.55", "Se -3.32 0.07 -1.54", "Se -1.76 2.78 -1.54", "S -0.19 0.06 1.83"], "next_states_found": [{"higher_by_eV": {"HSE06": 0.28}, "net_spin_μB": 0, "structure": "One W lies 0.17 Å inwards and 0.97 Å sideways from a site of Se, with 4 W at 2.33, 2.57, 3.08 and 3.19 Å and 3 Se at 2.54, 2.65 and 2.68 Å. Of the host's atoms, these have drawn apart: Se–W from 2.52 to 3.39 Å. The sheet bends by 0.2 Å across the cell."}]}, {"charge": -1, "method": "HSE06", "net_spin_μB": 3, "structure": "One W lies 0.20 Å outwards from a site of Se, with 3 W at 2.68 Å and 6 Se at 3.14 Å.", "largest_moments_μB": ["W 2.51", "W -0.14", "W -0.14", "W -0.14", "W 0.12", "W 0.12", "W 0.12"], "Bader_charges_e": ["W +0.30"], "one_electron_levels_in_the_gap_eV": {"HSE06": ["0.18 (×2): up, filled, 72% on W, 14% on S, 14% on Se", "1.00 (×2): up, filled, 80% on W, 11% on Se, 9% on S", "1.14: up, filled, 80% on W, 13% on Se, 8% on S", "0.29 (×2): down, filled, 73% on W, 15% on S, 12% on Se"], "r²SCAN+rVV10 with spin–orbit coupling": ["0.18: filled", "0.80: filled", "0.99: filled", "1.05: filled"]}, "charge_correction_eV": 0.73, "nearest_atoms": ["W 0.00 0.00 -1.73", "W -1.59 0.92 0.21", "W 0.00 -1.84 0.21", "W 1.59 0.92 0.21", "Se -1.56 2.72 -1.54", "Se -3.13 -0.01 -1.54", "Se 1.57 -2.71 -1.54", "Se 1.56 2.72 -1.54", "Se -1.57 -2.71 -1.54", "Se 3.13 -0.01 -1.54", "S 0.00 0.00 1.76"], "next_states_found": [{"higher_by_eV": {"HSE06": 0.24}, "net_spin_μB": 1, "structure": "One W lies 0.34 Å inwards and 0.68 Å sideways from a site of Se, with 4 W at 2.43 (×2), 2.75 and 3.29 Å, 2 Se at 2.65 Å and 1 S at 2.91 Å."}]}], "lowest_neutral_shapes_of_the_search": [{"method": "r²SCAN+rVV10, roughly, in the small cell", "above_the_lowest_eV": 0.0, "net_spin_μB": 2, "structure": "One W lies 0.13 Å outwards and 0.22 Å sideways from a site of Se, with 3 W at 2.54, 2.60 and 2.72 Å and 6 Se at 2.95, 3.03, 3.06, 3.20, 3.31 and 3.38 Å."}, {"method": "r²SCAN+rVV10, roughly, in the small cell", "above_the_lowest_eV": 0.19, "net_spin_μB": 0, "structure": "One W lies 0.15 Å inwards and 0.99 Å sideways from a site of Se, with 4 W at 2.34, 2.58, 3.10 and 3.20 Å and 3 Se at 2.55, 2.67 and 2.69 Å. Of the host's atoms, these have drawn apart: Se–W from 2.52 to 3.42 Å."}, {"method": "r²SCAN+rVV10, roughly, in the small cell", "above_the_lowest_eV": 0.46, "net_spin_μB": 0, "structure": "One W lies 0.15 Å outwards and 0.46 Å sideways from a site of Se, with 3 W at 2.47 and 2.71 (×2) Å and 4 Se at 2.70 (×2) and 3.21 (×2) Å."}, {"method": "r²SCAN+rVV10, roughly, in the small cell", "above_the_lowest_eV": 0.55, "net_spin_μB": 0, "structure": "One W lies 0.56 Å inwards and 0.72 Å sideways from a site of Se, with 4 W at 2.41 (×2), 2.74 and 3.22 Å, 1 S at 2.50 Å and 2 Se at 2.65 and 2.67 Å."}], "run_times": ["r²SCAN+rVV10 single point in our DFT code (48 atoms): 16 s on 4 vCPUs (AMD EPYC).", "r²SCAN+rVV10 rough relaxations of the search, up to eight in turn, in our DFT code, 22 runs (48 atoms): 61 to 1,751 s each on 4 vCPUs (AMD EPYC, Intel Xeon).", "relaxations with a learned potential, and not DFT (48 atoms): 10 s on one shared H100.", "relaxations with the learned potential PET-MAD, and not DFT (48 atoms): 115 s on 16 vCPUs (AMD EPYC).", "r²SCAN+rVV10 single point in our DFT code, 6 runs (108 atoms): 33 to 301 s each on 16 vCPUs (AMD EPYC, Intel Xeon).", "r²SCAN+rVV10 relaxation in our DFT code, 13 runs (108 atoms): 71 to 257 s each on 16 vCPUs (AMD EPYC, Intel Xeon).", "HSE06 single point in our DFT code (108 atoms): 14 s on one H200.", "HSE06 relaxation in our DFT code, 13 runs (108 atoms): 12 to 26 s each on one H200.", "HSE06 search for a lower electronic state in our DFT code, 4 runs (108 atoms): 36 to 46 s each on one H200.", "HSE06 search for a lower electronic state in our DFT code (108 atoms): 968 s on 32 vCPUs (AMD EPYC).", "r²SCAN+rVV10 search for a lower electronic state in our DFT code, 6 runs (108 atoms): 175 to 1,010 s each on 16 vCPUs (AMD EPYC, Intel Xeon).", "screened hybrid single point in our DFT code (108 atoms): 34 s on one H200.", "screened hybrid single point with a search for a lower electronic state in our DFT code, 4 runs (108 atoms): 34 to 110 s each on one H200.", "rev-vdW-DF2 single point in our DFT code (108 atoms): 26 s on 16 vCPUs (AMD EPYC).", "rev-vdW-DF2 relaxation with a search for a lower electronic state in our DFT code, 4 runs (108 atoms): 108 to 309 s each on 16 vCPUs (Intel Xeon).", "r²SCAN+rVV10 spin–orbit single point in our DFT code (108 atoms): 15 s on one H200.", "r²SCAN+rVV10 spin–orbit single point with a search for a lower electronic state in our DFT code, 4 runs (108 atoms): 16 to 51 s each on one H200.", "HSE06 search for a lower electronic state in our DFT code (108 atoms): 77 s on one H100."]}